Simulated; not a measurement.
{"step": "AlBr* → Al* + Br*", "face": "Mo(321)", "about": "Part of a network of reactions for the thermal atomic layer deposition of Mo on itself. The slab was cut from the crystal at rev-vdW-DF2's lattice (a = 3.149 Å), and is 8.2 Å thick, with its lowest 45% of atoms held. It has narrow (110) terraces, between close-packed steps. In rev-vdW-DF2's tests of this slab with Cl, CO and an adatom, a finer k-mesh than the energies' moved an energy of adsorption by up to 0.02 eV (0.9%), a wider cell (where the site was the same) by 0.010 eV (0.5%), and more held layers by 0.007 eV (0.4%), where the percentages are of those energies' mean size.", "method": "Plane-wave PAW DFT in our DFT code. rev-vdW-DF2 made the structures and vibrations, from starts that learned potentials proposed, and r²SCAN+rVV10, optB88-vdW and RPBE are single points on those structures. optB88-vdW is close kin to rev-vdW-DF2, so their agreement shows little, and RPBE has no dispersion, so it binds large fragments too weakly. A star marks what is adsorbed. Each fragment is alone in its cell on a clean face, where a film that grows is crowded and rough. Energies are electronic, with no zero-point energy unless they say so. The slab is Mo66, with its lowest 30 atoms held, in a cell of 1.11 nm² by 25 Å, with a dipole correction. Its k-mesh is 2×2 shifted for structures and 3×3 for energies, which are extrapolated from a Gaussian smearing of 0.2 eV. Each energy had a search for lower electronic states. rev-vdW-DF2's also tested for a magnet, and the other methods have spin only where it found one. Wavenumbers are with the slab held still, so by the reduced mass the stretch of a bond to one of its atoms is too low, by up to about half where that atom is much the lighter. Reactants and products are each at their lowest found, and apart, from runs that aren't among those timed here. Free molecules and solids were relaxed in rev-vdW-DF2 too, in cells and meshes of their own, and each method has one cutoff for them and the slab. Atoms count as bonded within 1.22 times the sum of their covalent radii plus 0.1 Å, and hollows of different stacking aren't told apart.", "search": "The learned potential PET-MAD began 18 scans and 40 guesses with the bonds half made, and refined the lowest, which it also tried at 24 other places. Another learned potential climbed from 32 copies of the lowest tops. DFT tried 2 of the lowest paths, and a lower one may exist. Moves between sites and conformers are taken to be faster than the step. One calculator jumped between all these structures, which is the likely cause of any warning on its trajectory's energy.", "known_errors": ["Against 15 barriers of small molecules on Ru, Rh, Ir and NiAl, derived from measurements (three are those of functionals that match molecular beams, one of them RPBE), the mean absolute error was 0.41 eV (46% of the mean size) in rev-vdW-DF2, 0.50 (55%) in r²SCAN+rVV10, 0.35 (39%) in optB88-vdW and 0.16 (18%) in RPBE. On average rev-vdW-DF2 put the 7 from the gas 0.56 eV (77%) too low, the 5 splittings on the surface 0.29 eV (31%) too low and the 3 recombinations 0.28 eV (22%) too high. In rev-vdW-DF2, 29 differences between them of over 0.2 eV (0.87 on average) were 58% off, and 86% had the right sign. So rev-vdW-DF2 missed our pass mark (0.2 eV and 25%, with differences under 50% off and 85% right in sign). RPBE met it. Trends between faces are barely tested. No measured case had a halogen, a precursor or a large ligand, or was on Mo or a silicide.", "In all 26 whole reactions that were checked against tabulated enthalpies (of metal halides, carbonyls and RuO₄), all four methods put the way from the gaseous precursor to the film too far uphill, by a mean 1.6 to 1.9 eV a molecule (47% to 57% of the mean size). Their spread doesn't show this error, and how it's shared among the steps is unknown.", "A random 162 steps were searched again on PET-MAD alone, about three times as hard and from another seed. In rev-vdW-DF2 its top was over 0.1 eV lower (about 14% of a typical barrier) in 24, and that much higher in 11. Only 10 of the lower ones were converged saddles that lead to the products, and those were at most 0.5 eV lower.", "As a test of the program alone, VASP made r²SCAN+rVV10 single points on the same structures for 1099 steps of smaller fragments without spin. Its barriers differed from our DFT code's by a mean 0.004 eV (0.6% of their mean size), and by at most 0.03."], "outcome": "The top is a saddle that was converged on DFT's forces, with a negative curvature along its mode. DFT relaxations from its two sides gave the structures before and after it. Those could stop at 0.05 eV/Å, so either may be a shelf and no true minimum.", "top_above_the_reactants_eV": {"rev-vdW-DF2": 0.06, "r²SCAN+rVV10": 0.1, "optB88-vdW": 0.06, "RPBE": 0.08, "range": "0.04 eV, of values near zero (0.04 eV without RPBE)"}, "top_above_the_free_molecule_eV": {"rev-vdW-DF2": -3.73, "r²SCAN+rVV10": -4.28, "optB88-vdW": -3.6, "RPBE": -3.09, "range": "1.19 eV, 32% of their mean size (0.68 eV without RPBE)", "signs": "agree"}, "reaction_energy_eV": {"rev-vdW-DF2": -0.43, "r²SCAN+rVV10": -0.44, "optB88-vdW": -0.45, "RPBE": -0.45, "range": "0.02 eV, 5% of their mean size (0.02 eV without RPBE)", "signs": "agree"}, "rates": {"about": "By transition-state theory, at kT/h over the highest in free energy of the top and the two sides, with no tunnelling, diffusion or count of equivalent paths. Where two fragments meet, a constant is per site, and is to be multiplied by both coverages. The adsorbate's atoms vibrate harmonically on a rigid slab, with imaginary modes and those under 50 cm⁻¹ raised to that, which understates the entropy of what is loosely bound.", "°C": [200, 300, 400], "forward": {"rev-vdW-DF2_zero_point_change_to_the_top_eV": 0.0, "rev-vdW-DF2_prefactor_over_the_top_at_300_°C_per_s": "1.4e+12", "log10_rate_constant_per_s": {"rev-vdW-DF2": [11.5, 11.6, 11.7], "r²SCAN+rVV10": [11.1, 11.3, 11.4], "optB88-vdW": [11.6, 11.7, 11.8], "RPBE": [11.4, 11.5, 11.6], "range": [0.5, 0.4, 0.4], "range_without_RPBE": [0.5, 0.4, 0.4]}}, "backward": {"rev-vdW-DF2_zero_point_change_to_the_top_eV": 0.0, "rev-vdW-DF2_prefactor_over_the_top_at_300_°C_per_s": "1.9e+12", "log10_rate_constant_per_s": {"rev-vdW-DF2": [7.1, 8.0, 8.7], "r²SCAN+rVV10": [6.5, 7.5, 8.2], "optB88-vdW": [6.9, 7.9, 8.5], "RPBE": [6.7, 7.7, 8.4], "range": [0.6, 0.5, 0.5], "range_without_RPBE": [0.6, 0.5, 0.5]}}, "from_the_gas": {"about": "Of an ideal gas that is trapped at every collision, and then either leaves or takes this step, on 15 sites a nm².", "collisions_per_site_and_s_at_10_Pa": [7800.0, 7100.0, 6500.0], "log10_chance_per_collision": {"rev-vdW-DF2": [0.0, 0.0, 0.0], "r²SCAN+rVV10": [0.0, 0.0, 0.0], "optB88-vdW": [0.0, 0.0, 0.0], "RPBE": [0.0, 0.0, 0.0], "range": [0.0, 0.0, 0.0], "range_without_RPBE": [0.0, 0.0, 0.0]}}}, "in_rev-vdW-DF2": {"apart": {"AlBr*": "Al to 6 Mo; Br to 2 Mo", "Al*": "Al to 6 Mo", "Br*": "Br to 2 Mo"}, "along_the_path": {"before": {"eV_against_the_top_on_the_structures_mesh": -0.06, "parting_Al1–Br2_Å": 2.6, "bonded": "Al to 6 Mo; Br to 2 Mo"}, "top": {"eV_against_the_top_on_the_structures_mesh": 0.0, "parting_Al1–Br2_Å": 3.2, "bonded": "Al to 6 Mo; Br to 2 Mo"}, "after": {"eV_against_the_top_on_the_structures_mesh": -0.27, "parting_Al1–Br2_Å": 4.08, "bonded": "Al to 6 Mo; Br to 3 Mo"}}, "at_the_top": {"bonds_to_the_slab_Å": {"Al1–Mo(s)": [2.58, 2.59, 2.82, 2.87, 3.02, 3.24], "Br2–Mo(s)": [2.65, 2.69]}, "bader_charge_e": 0.02, "bader_charges_e": {"Al1": 0.57, "Br2": -0.55}, "work_function_eV": {"clean": 4.45, "with_it": 4.5}, "d_band_centre_of_the_bonded_atoms_when_clean_eV": -0.2, "largest_move_of_a_slab_atom_Å": 0.11, "wavenumbers_cm-1": "28i 76 134 153 223 278", "structure_Å": "Al1 0.00 0.00 0.79; Br2 -2.30 -1.59 2.34; Mo(s) -1.16 0.25 -1.51; Mo(s) 0.91 -1.64 -1.38; Mo(s) -0.16 2.63 -0.69; Mo(s) 1.91 0.82 -0.74; Mo(s) -3.13 -0.49 0.07; Mo(s) -1.13 -2.48 0.09"}}, "notes": ["No barrier was sought between the gas and its adsorbed state."], "run_times": ["a search for a fragment's poses with the learned potential PET-MAD (68 atoms): 134 s on 16 vCPUs (Intel Xeon).", "a search for a step's saddles with the learned potential PET-MAD (68 atoms): 367 s on 16 vCPUs (AMD EPYC).", "rev-vdW-DF2 search for a saddle and its ends in our DFT code, with the learned potential PET-MAD choosing the steps (68 atoms): 396 s on 16 vCPUs (AMD EPYC).", "rev-vdW-DF2 relaxation of a slab in our DFT code (66 atoms): 29 s on 16 vCPUs (AMD EPYC).", "rev-vdW-DF2 single point on a slab in our DFT code, with a search for lower electronic states, 3 runs (66 to 68 atoms): 16 to 481 s each on 16 vCPUs (AMD EPYC).", "r²SCAN+rVV10 single point on a slab in our DFT code, with a search for lower electronic states, 2 runs (66 to 68 atoms): 117 to 164 s each on 16 vCPUs (AMD EPYC).", "optB88-vdW single point on a slab in our DFT code, with a search for lower electronic states, 2 runs (66 to 68 atoms): 36 to 41 s each on 16 vCPUs (AMD EPYC).", "RPBE single point on a slab in our DFT code, with a search for lower electronic states, 2 runs (66 to 68 atoms): 34 to 39 s each on 16 vCPUs (AMD EPYC).", "searches for saddles and their ends with a learned potential, and not DFT (68 atoms): 21 s on one shared H100.", "rev-vdW-DF2 force constants of an adsorbate by finite differences in our DFT code (68 atoms): 241 s on 16 vCPUs (Intel Xeon)."]}